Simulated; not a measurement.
{"film": "amorphous Si₄O₅N₂", "guest": "Bi", "charge": "0", "method": "Plane-wave PAW DFT in our DFT code, at Γ, in fixed periodic cells with one added atom of the guest. Many starts were proposed by a learned potential, and r²SCAN found every structure here, with a cutoff of 330 eV, coarse grids and a held total spin. Energies are single points at those structures, with a free spin and the program's search for lower electronic states, in r²SCAN, r²SCAN+rVV10 and PBEsol at 570 eV, and in HSE06 and DD-PBE0 at 510 eV. (The cutoffs are smooth, and the program's warnings quote their upper ends, 10% higher.) Another method may prefer another site, spin or path than r²SCAN's. DD-PBE0 is PBE0 with 1/ε∞ of exact exchange, here 0.39. A full shell with a wide gap was tested for a magnetic state only in r²SCAN. There is no spin–orbit coupling, and no thermal or zero-point term. A cell's highest filled and lowest empty Kohn–Sham levels are given where they lie at the guest, shifted for its images, which can put them outside the gap.", "cells": "The film is modelled by 6 periodic cells, with no surface, which were chosen from 32 for a low energy, a wide gap and few dangling bonds. First learned NEP potentials quenched them from the melt at a median rate of about 4 K/ps and a chosen density, with springs against gas molecules, and the learned PET-MAD-S 1.6 annealed those. r²SCAN, in an earlier build of our DFT code, then aged each by keeping whichever of over 100 local disturbances lowered it, and r²SCAN+rVV10 relaxed it to zero stress. This record uses 2 of them.", "check_against_measurements": "This film and charge haven't been checked. In the method's main check, which it missed, singly charged ions' barriers in SiO₂ and As₂Se₃ were about a quarter too low. Six looser comparisons were from 56% too low to 31% too high, and four disputed or doubtful measurements were missed by factors of 2 to 9.", "known_errors": "Cells' barriers scatter by a median 21% of their mean. A missed chain leaves a barrier too high, and a missed site too low. Searched twice as hard from another seed, 11 barriers under 2.8 eV moved by a mean of 7% (37% at worst). Higher ones are usually too high: 11 moved by a mean of 12% (39% at worst), mostly downwards. The RPA, at r²SCAN's structures, differed from 113 full shells' barriers by a mean of 4%, and VASP's r²SCAN from 14 barriers by 1%. In cells four times as large, 9 barriers at charge +1 moved by a mean of 1.4%, and 3 other saddles weren't found again. Real films have rarer and deeper traps, and other defects, than a few small cells do.", "film_alone": {"atoms_in_a_cell": {"N": 20, "O": 50, "Si": 40}, "density_g_per_cm3": 2.5, "r²SCAN_permittivity_at_Γ_as_a_median_of_three_cells": {"static": 4.71, "optical": 2.55}, "gap_at_Γ_eV": {"r²SCAN": 4.7, "r²SCAN+rVV10": 4.6, "PBEsol": 4.09, "HSE06": 5.65, "DD-PBE0": 7.7}}, "definitions": "A cell's barrier is the highest top on the lowest chain of hops found that takes the guest from its lowest site to a site at least 10 Å away, and counts from the lowest site. The search, in r²SCAN, pulled the guest from the low sites in many directions, ran elastic bands between some of them, converged the saddles that mattered, and relaxed to both sides of each. The other methods were run only at the first site and r²SCAN's one or two highest tops, so they can miss their own highest. It's that atom's own barrier, with no field and no other defect. The charge is the whole cell's, and the barrier has no correction for its images. The film's strain energy is that of its atoms as they stand, with the guest taken away, over the untouched film. Its lasting change compares the last site with the first, each emptied and relaxed. Two of the film's atoms count as bonded up to 0.33 Å over their covalent radii's sum, unless both are Si, Ge, B or P and they share two or more N, O or C neighbours. A bond is listed as broken or made only if their distance also changes by over 0.5 Å, and a metal's contacts with metals, Si or Ge aren't listed.", "this_charge's_mean_energy_over_the_stablest_at_mid-gap_eV": {"r²SCAN": 0.0, "HSE06": 0.0}, "mean_barrier_eV": {"r²SCAN": 4.24, "r²SCAN+rVV10": 4.18, "PBEsol": 3.72, "HSE06": 4.3, "DD-PBE0": 4.46}, "methods_spread_percent_of_r²SCAN's": 17, "methods_agree_on_the_cells'_order": true, "rates": {"about": "log₁₀ of the rate a second of such a move, from each method's mean barrier, with an assumed prefactor of 10¹³ a second, no field, and the film and the charge unchanged. An error of 0.2 eV is 1.5 powers of ten at 400 °C.", "100 °C": {"r²SCAN": -44.3, "r²SCAN+rVV10": -43.5, "PBEsol": -37.2, "HSE06": -45.1, "DD-PBE0": -47.2, "r²SCAN's_slowest_and_fastest_cells": [-46.6, -42.0]}, "400 °C": {"r²SCAN": -18.7, "r²SCAN+rVV10": -18.3, "PBEsol": -14.9, "HSE06": -19.2, "DD-PBE0": -20.4, "r²SCAN's_slowest_and_fastest_cells": [-20.0, -17.5]}}, "by_cell": {"cell 1": {"search": "21 paths that a learned potential proposed, 348 pulls (59 of them drawing together atoms of the film that had lost a bond) and 4 bands met 83 sites and 45 converged saddles, in 12,268 force calls, of which the last 7,161 gained little or nothing.", "barrier_eV": {"r²SCAN": 4.41, "r²SCAN+rVV10": 4.36, "PBEsol": 3.95, "HSE06": 4.47, "DD-PBE0": 4.58}, "r²SCAN": {"lowest_site": {"film's_bonds_changed": {"broken": {"Si–N": 1}}, "neighbours_Å": "N 2.17, Si 2.67", "guest's_Bader_charge_e": 0.72, "cell's_moment_μB": 1.0, "guest's_Hirshfeld_moment_μB": 0.77, "highest_filled_level": {"over_the_film's_valence_edge_eV": 1.91, "share_on_the_guest": 0.67}, "lowest_empty_level": {"over_the_film's_valence_edge_eV": 3.51, "share_on_the_guest": 0.65}, "film's_strain_energy_eV": 3.75, "atoms_within_3.6_Å_of_the_guest_xyz": "N -1.33 0.78 1.52; Si -2.21 -1.47 -0.30; O 2.21 -0.92 -2.07; N -0.42 -0.49 -3.13; Si -3.01 0.52 1.49; Si -1.37 0.20 3.12; O -3.40 -0.41 0.20; O -0.47 -1.10 3.32; Si 1.06 -1.45 -3.11"}, "highest_top": {"distance_from_the_lowest_site_Å": 9.0, "film's_bonds_changed_since_then": {"broken": {"Si–O": 1}, "made": {"Si–N": 1}}, "neighbours_Å": "O 2.27, O 2.49, Si 2.55", "guest's_Bader_charge_e": 0.71, "cell's_moment_μB": 1.0, "guest's_Hirshfeld_moment_μB": 0.72, "highest_filled_level": {"over_the_film's_valence_edge_eV": 1.98, "share_on_the_guest": 0.63}, "lowest_empty_level": {"over_the_film's_valence_edge_eV": 3.55, "share_on_the_guest": 0.61}, "film's_strain_energy_eV": 4.94, "atoms_within_3.6_Å_of_the_guest_xyz": "O 0.20 0.53 -2.19; O 1.33 -1.38 1.59; Si 2.19 -0.18 -1.29; O -1.98 1.52 -1.26; O -1.32 -1.37 2.18; Si -1.33 0.72 -2.54; N 2.66 1.40 -0.68; Si 0.13 -2.12 2.42; O -3.12 -1.23 0.11; O 3.13 -1.28 -0.41; Si 2.94 -1.26 1.19; N -2.31 -0.72 -2.61"}, "hops": [{"top_eV": 3.73, "top_is": "the highest point of a pull or a band, as no saddle converged", "neighbours_at_the_top_Å": "O 2.38, O 2.66", "next_site_eV": 1.7, "neighbours_there_Å": "N 2.57, O 2.64, Si 2.79", "guest_moves_Å": 2.6, "film's_largest_move_Å": 1.6}, {"top_eV": 3.04, "neighbours_at_the_top_Å": "O 2.72, N 2.73", "next_site_eV": 2.2, "neighbours_there_Å": "O 2.43", "guest_moves_Å": 5.9, "film's_largest_move_Å": 0.3, "lesser_sites_passed": 2}, {"top_eV": 4.41, "neighbours_at_the_top_Å": "O 2.27, O 2.49, Si 2.55", "next_site_eV": 1.33, "neighbours_there_Å": "N 2.39, Si 2.64", "guest_moves_Å": 6.3, "film's_largest_move_Å": 0.4}], "film's_bonds_changed_at_the_end": {"made": {"Si–N": 1}}, "lasting_change_in_the_film_eV": 0.0}}, "cell 2": {"search": "3 paths that a learned potential proposed, 335 pulls (23 of them drawing together atoms of the film that had lost a bond) and 16 bands met 60 sites and 16 converged saddles, in 10,650 force calls, of which the last 7,228 gained little or nothing.", "barrier_eV": {"r²SCAN": 4.08, "r²SCAN+rVV10": 4.0, "PBEsol": 3.5, "HSE06": 4.12, "DD-PBE0": 4.35}, "r²SCAN": {"lowest_site": {"film's_bonds_changed": {"broken": {"Si–N": 1}}, "neighbours_Å": "N 2.21, Si 2.60, O 2.72", "guest's_Bader_charge_e": 0.66, "cell's_moment_μB": 1.0, "guest's_Hirshfeld_moment_μB": 0.69, "highest_filled_level": {"over_the_film's_valence_edge_eV": 1.42, "share_on_the_guest": 0.59}, "lowest_empty_level": {"over_the_film's_valence_edge_eV": 2.92, "share_on_the_guest": 0.58}, "film's_strain_energy_eV": 2.8, "atoms_within_3.6_Å_of_the_guest_xyz": "N -1.94 0.83 -0.67; Si 0.94 2.26 0.88; O 2.30 -0.64 1.30; O 2.00 -2.04 -0.82; Si -2.97 -0.50 -0.59; O -1.19 -2.72 0.91; O 1.48 1.67 2.30; Si -1.91 2.03 -1.84; O -3.07 -1.00 0.97; O -0.44 2.22 -2.54; N 0.19 -1.76 -2.95; O 2.09 2.85 -0.07; Si 2.46 0.43 2.54; Si 3.10 -1.72 0.34"}, "highest_top": {"distance_from_the_lowest_site_Å": 5.2, "film's_bonds_changed_since_then": {"made": {"Si–N": 1}}, "neighbours_Å": "N 2.46, O 2.61, O 2.67", "guest's_Bader_charge_e": 0.23, "cell's_moment_μB": 1.0, "guest's_Hirshfeld_moment_μB": 0.67, "highest_filled_level": {"over_the_film's_valence_edge_eV": 2.29, "share_on_the_guest": 0.52}, "lowest_empty_level": {"over_the_film's_valence_edge_eV": 3.8, "share_on_the_guest": 0.55}, "film's_strain_energy_eV": 1.49, "atoms_within_3.6_Å_of_the_guest_xyz": "N -1.02 -2.19 0.48; O 0.08 2.54 -0.62; O 2.24 1.46 0.03; O -2.16 -1.12 -1.62; Si -2.05 -1.37 1.73; O 0.73 -1.76 2.35; Si -1.36 -2.47 -1.22; Si 1.63 2.37 -1.14; Si 0.43 -2.85 1.19; Si -0.57 3.07 0.82; O -1.68 -0.16 2.79; O -0.79 0.81 -3.08; N 0.12 -2.65 -2.04; O -1.49 2.31 1.92; Si 1.84 -2.54 -1.45; O 1.63 -3.05 0.12; N 1.91 1.42 -2.52; O 2.71 -0.04 2.22; Si -2.15 -0.03 -2.81"}, "hops": [{"top_eV": 3.23, "top_is": "the highest point of a pull or a band, as no saddle converged", "neighbours_at_the_top_Å": "O 2.43, Si 2.48, O 2.48, O 2.67, Si 3.08", "next_site_eV": 0.52, "neighbours_there_Å": "N 2.23, O 2.59, Si 2.59", "guest_moves_Å": 0.6, "film's_largest_move_Å": 1.8, "lesser_sites_passed": 1}, {"top_eV": 4.08, "neighbours_at_the_top_Å": "N 2.46, O 2.61, O 2.67", "next_site_eV": 2.41, "neighbours_there_Å": "O 2.46, N 2.57", "guest_moves_Å": 9.0, "film's_largest_move_Å": 1.3, "lesser_sites_passed": 3}, {"top_eV": 3.16, "neighbours_at_the_top_Å": "O 2.60, N 2.64", "next_site_eV": 2.55, "neighbours_there_Å": "O 2.54, O 2.57, O 2.57, Si 2.61", "guest_moves_Å": 1.9, "film's_largest_move_Å": 0.5}], "film's_bonds_changed_at_the_end": {"made": {"Si–N": 1}}, "lasting_change_in_the_film_eV": 0.0}}}, "doubts": ["Some of these results are doubtful; see the notes after them."], "notes_on_the_results": {"doubts": ["In cell 1 a clearly lower chain also goes 10 Å, but was followed only as far as a shallow site, so the barrier may be too high."]}, "run_times": ["further relaxations at one charge, in r²SCAN at the searches' cutoff, in our DFT code, 2 runs (111 atoms): 106 to 113 s each on one H100.", "a stretch of the search for hops, in r²SCAN at the searches' cutoff, in our DFT code, 4 runs (111 atoms): 602 to 1,791 s each on one H100.", "searches for saddles and their ends with a learned potential, and not DFT, 4 runs (111 atoms): 146 to 178 s each on one shared H100.", "saddles from proposed paths, in r²SCAN at the searches' cutoff, in our DFT code, 2 runs (111 atoms): 114 to 541 s each on one H100.", "single points in r²SCAN, with the search for lower states, in our DFT code, 4 runs (110 to 111 atoms): 172 to 774 s each on 8 vCPUs (AMD EPYC 9755).", "single points in r²SCAN, then r²SCAN+rVV10, then PBEsol, with the search for lower states, in our DFT code, 4 runs (111 atoms): 237 to 306 s each on 8 vCPUs (AMD EPYC 9755).", "single points in HSE06, then DD-PBE0, with the search for lower states, in our DFT code, 4 runs (111 atoms): 22 to 26 s each on one H100.", "relaxations of the film with the guest taken out, in r²SCAN at the searches' cutoff, in our DFT code, 2 runs (110 atoms): 189 to 270 s each on 4 vCPUs (AMD EPYC 9755)."]}